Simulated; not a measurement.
{"formula": "C8H6AgN3O2", "space_group": "P2_1/c", "property": "electric field gradients and quadrupole couplings", "method": {"name": "r²SCAN+rVV10", "program": "dft", "known_error": "In our tests on 74 crystals, 83 quadrupole couplings of various elements lay typically 10% from the measured ones, and within 25% four times in five, though small ones can be far off."}, "notes": ["The gradients are for atoms at rest. Vzz is the tensor's principal value of largest size. A coupling is the size of eQVzz/h, for the isotope's tabulated quadrupole moment Q (Stone, IAEA, INDC(NDS)-0833, 2021). A site's number counts its element's sites in the structure's order.", "Our tests had no ²H, and no ¹⁴N in a molecule. Where water or a CH₃, NH₃ or NH₄ group turns, a measured coupling is an average, and can be far smaller.", "The remaining notes are on the crystal's structure and ground state.", "r²SCAN+rVV10 puts Cu's and Ag's filled d levels too high, so such a compound's gap is typically 0.6 to 1.1 eV too narrow, and can close."], "caution": "Some of these results are doubtful; see the notes after them.", "structure": {"cell": {"a": 13.691, "b": 4.366, "c": 16.233, "beta": 124}, "sites": [["Ag", "4e", 0.1277, 0.1883, 0.3435], ["C", "4e", 0.1202, 0.6325, 0.1212], ["C", "4e", 0.1584, 0.6595, 0.7103], ["C", "4e", 0.2764, 0.6544, 0.0842], ["C", "4e", 0.2821, 0.674, 0.514], ["C", "4e", 0.3675, 0.0372, 0.6531], ["C", "4e", 0.3816, 0.683, 0.5103], ["C", "4e", 0.4663, 0.0381, 0.6501], ["C", "4e", 0.4738, 0.6371, 0.0808], ["O", "4e", 0.0966, 0.6936, 0.7464], ["O", "4e", 0.2414, 0.0207, 0.2408], ["N", "4e", 0.1129, 0.5721, 0.492], ["N", "4e", 0.1692, 0.7249, 0.0661], ["N", "4e", 0.1794, 0.5113, 0.4597], ["H", "4e", 0.0247, 0.6393, 0.0713], ["H", "4e", 0.1491, 0.101, 0.648], ["H", "4e", 0.3605, 0.1751, 0.7051], ["H", "4e", 0.3851, 0.5528, 0.4551], ["H", "4e", 0.445, 0.1244, 0.4157], ["H", "4e", 0.4584, 0.6764, 0.7974]], "relaxed_in": "r²SCAN+rVV10", "starting_structure": "a measured one from the Crystallography Open Database"}, "values": {"sites": {"Ag": {"Vzz_1e21_V_per_m2": -19.0, "asymmetry": 0.43}, "C1": {"Vzz_1e21_V_per_m2": 3.85, "asymmetry": 0.33}, "C2": {"Vzz_1e21_V_per_m2": 3.62, "asymmetry": 0.29}, "C3": {"Vzz_1e21_V_per_m2": -2.65, "asymmetry": 0.06}, "C4": {"Vzz_1e21_V_per_m2": -2.2, "asymmetry": 0.27}, "C5": {"Vzz_1e21_V_per_m2": 2.41, "asymmetry": 0.53}, "C6": {"Vzz_1e21_V_per_m2": 2.57, "asymmetry": 0.35}, "C7": {"Vzz_1e21_V_per_m2": 3.21, "asymmetry": 0.13}, "C8": {"Vzz_1e21_V_per_m2": 2.96, "asymmetry": 0.1}, "O1": {"Vzz_1e21_V_per_m2": 9.98, "asymmetry": 0.82, "isotope": "17O", "quadrupole_coupling_size_MHz": 6.18, "highest_NQR_line_MHz": 1.68}, "O2": {"Vzz_1e21_V_per_m2": -13.3, "asymmetry": 0.27, "isotope": "17O", "quadrupole_coupling_size_MHz": 8.23, "highest_NQR_line_MHz": 2.44}, "N1": {"Vzz_1e21_V_per_m2": -8.96, "asymmetry": 0.67, "Vzz_axis": "at 49° to its shortest bond (to N)", "isotope": "14N", "quadrupole_coupling_size_MHz": 4.43, "highest_NQR_line_MHz": 4.06}, "N2": {"Vzz_1e21_V_per_m2": -6.25, "asymmetry": 0.56, "Vzz_axis": "at 89° to its shortest bond (to N)", "isotope": "14N", "quadrupole_coupling_size_MHz": 3.09, "highest_NQR_line_MHz": 2.75}, "N3": {"Vzz_1e21_V_per_m2": -5.73, "asymmetry": 0.87, "Vzz_axis": "at 68° to its shortest bond (to N)", "isotope": "14N", "quadrupole_coupling_size_MHz": 2.83, "highest_NQR_line_MHz": 2.74}, "H1": {"Vzz_1e21_V_per_m2": 2.75, "asymmetry": 0.1, "isotope": "2H", "quadrupole_coupling_size_MHz": 0.19, "highest_NQR_line_MHz": 0.147}, "H2": {"Vzz_1e21_V_per_m2": 2.56, "asymmetry": 0.09, "isotope": "2H", "quadrupole_coupling_size_MHz": 0.177, "highest_NQR_line_MHz": 0.137}, "H3": {"Vzz_1e21_V_per_m2": 2.77, "asymmetry": 0.07, "isotope": "2H", "quadrupole_coupling_size_MHz": 0.191, "highest_NQR_line_MHz": 0.147}, "H4": {"Vzz_1e21_V_per_m2": 2.88, "asymmetry": 0.06, "isotope": "2H", "quadrupole_coupling_size_MHz": 0.199, "highest_NQR_line_MHz": 0.152}, "H5": {"Vzz_1e21_V_per_m2": 2.85, "asymmetry": 0.06, "isotope": "2H", "quadrupole_coupling_size_MHz": 0.197, "highest_NQR_line_MHz": 0.151}, "H6": {"Vzz_1e21_V_per_m2": 2.87, "asymmetry": 0.05, "isotope": "2H", "quadrupole_coupling_size_MHz": 0.198, "highest_NQR_line_MHz": 0.151}}}, "ground_state": {"method": "r²SCAN+rVV10", "program": "dft", "energy_above_hull_meV_per_atom": 289, "magnetic_order": "none"}, "notes_on_the_results": {"notes": ["By Löwdin's projections, N1's p orbital along the axis of Vzz holds 1.47 electrons, and the two across it 1.06 each on average; N2's p orbital along the axis of Vzz holds 1.45 electrons, and the two across it 1.14 each on average; N3's p orbital along the axis of Vzz holds 1.49 electrons, and the two across it 1.16 each on average. These counts move charge from anions to cations, so they compare only between sites with like neighbours, and to about 0.03 electron. In our tests such counts followed large changes of a gradient, but not always those of about 10%.", "Where the asymmetry is near 1, Vzz's sign and axis say little.", "The remaining notes are on the crystal's structure and ground state.", "Its volume ends 6% smaller than in the measured structure from which it began. The calculation leaves out thermal and zero-point expansion."]}, "run_times": {"this_property": ["r²SCAN+rVV10 single point with electric field gradients (80 atoms, 56 k-points): 36 s on 16 vCPUs (AMD EPYC).", "r²SCAN+rVV10 single point (80 atoms, 56 k-points): 64 s on 16 vCPUs (AMD EPYC).", "Together these used 27 vCPU-minutes."]}}